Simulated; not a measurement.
{"fragment": "Mo((CH3)3CN)2Cl", "formula": "MoC8H18N2Cl", "face": "Mo(110)", "about": "Part of a network of reactions for the thermal atomic layer deposition of Mo on itself. The slab was cut from the crystal at rev-vdW-DF2's lattice (a = 3.149 Å), and is 6.7 Å thick, with its lowest 50% of atoms held. In rev-vdW-DF2's tests of this slab with Cl, CO and an adatom, a finer k-mesh than the energies' moved an energy of adsorption by up to 0.03 eV (1.5%), a wider cell (where the site was the same) by 0.02 eV (0.8%), and more held layers by 0.02 eV (0.9%), where the percentages are of those energies' mean size. ", "method": "Plane-wave PAW DFT. rev-vdW-DF2 made the structures and vibrations, from starts that learned potentials proposed, and r²SCAN+rVV10, optB88-vdW and RPBE are single points on those structures. optB88-vdW is close kin to rev-vdW-DF2, so their agreement shows little, and RPBE has no dispersion, so it binds large fragments too weakly. A star marks what is adsorbed. Each fragment is alone in its cell on a clean face, where a film that grows is crowded and rough. Energies are electronic, with no zero-point energy unless they say so. The slab is Mo100, with its lowest 50 atoms held, in a cell of 1.75 nm² by 25 Å, with a dipole correction. Its k-mesh is 2×2 shifted for structures and 3×3 for energies, which are extrapolated from a Gaussian smearing of 0.2 eV. Each energy had a search for lower electronic states. rev-vdW-DF2's also tested for a magnet, and the other methods have spin only where it found one. Free molecules and solids were relaxed in rev-vdW-DF2 too, in cells and meshes of their own, and each method has one cutoff for them and the slab. Atoms count as bonded within 1.22 times the sum of their covalent radii plus 0.1 Å, and hollows of different stacking aren't told apart. Wavenumbers are with the slab held still, so by the reduced mass the stretch of a bond to one of its atoms is too low, by up to about half where that atom is much the lighter.", "search": "The learned potential PET-MAD relaxed 112 starts, which were made by docking it at random sites. It then tried 96 changes to the lowest. Another learned potential relaxed 144 more starts. DFT relaxed 4 of the proposed structures.", "known_errors": ["Against 9 binding energies of H, O and small molecules on Ru, Rh and Ir, derived from measurements, the mean absolute error was 0.33 eV (29% of the mean size) in rev-vdW-DF2, 0.49 (43%) in r²SCAN+rVV10, 0.33 (29%) in optB88-vdW and 0.29 (25%) in RPBE. In rev-vdW-DF2, all of them were too strong. RPBE's error is mostly that of NH₃ and two alkanes, which it binds too weakly or not at all. In rev-vdW-DF2, 7 differences between them of over 0.2 eV (0.61 on average) were 25% off, and 100% had the right sign. So rev-vdW-DF2 missed our pass mark (0.2 eV and 25%, with differences under 50% off and 85% right in sign). Trends between faces are barely tested. No measured case had a halogen, a precursor or a large ligand, or was on Mo or a compound.", "In all 26 whole reactions that were checked against tabulated enthalpies (of metal halides, carbonyls and RuO₄), all four methods put the way from the gaseous precursor to the film too far uphill, by a mean 1.6 to 1.9 eV a molecule (47% to 57% of the mean size). Their spread doesn't show this error, and how it's shared among the steps is unknown.", "A random 75 early fragments were searched again, about three times as hard and from another seed. In rev-vdW-DF2 that found a state over 0.1 eV lower (3% of a mean formation energy) in 6 of them, by at most 0.8 eV. The larger ones among them had had about 50 to 65 starts on PET-MAD, where later ones have 112."], "first_starts_that_became_something_else_on_PET-MAD": {"Mo((CH3)3CN)2* + Cl*": 43, "Mo((CH3)3CN)Cl* + (CH3)3CN*": 2, "Mo((CH3)3CN)* + (CH3)3CN* + Cl*": 1}, "formation_energy_eV": {"reaction": "Mo(solid) + 8 CH4(g) + 2 NH3(g) + HCl(g) → Mo((CH3)3CN)2Cl* + 10.5 H2(g)", "rev-vdW-DF2": 1.78, "r²SCAN+rVV10": 2.22, "optB88-vdW": 1.51, "RPBE": 6.03, "range": "4.52 eV, 157% of their mean size (0.71 eV without RPBE)", "signs": "agree"}, "in_rev-vdW-DF2": {"bonded": "Mo to 4 Mo; N to 1 Mo; N to 2 Mo; Cl to 2 Mo", "bonds_to_the_slab_Å": {"Mo1–Mo(s)": [2.54, 2.57, 2.6, 3.18], "N15–Mo(s)": [2.02], "N29–Mo(s)": [2.1, 2.25], "Cl30–Mo(s)": [2.61, 2.65]}, "own_bonds_Å": {"C2–C6": 1.54, "C6–C7": 1.53, "C6–C11": 1.54, "Mo1–N15": 1.95, "C6–N15": 1.46, "C16–C20": 1.53, "C20–C21": 1.54, "C20–C25": 1.53, "Mo1–N29": 2.1, "C20–N29": 1.5, "Mo1–Cl30": 2.62}, "bader_charge_e": -1.5, "bader_charges_e": {"Mo1": 0.9, "C2": 0.02, "C6": 0.37, "C7": -0.0, "C11": 0.02, "N15": -1.14, "C16": -0.01, "C20": 0.34, "C21": -0.01, "C25": -0.0, "N29": -1.22, "Cl30": -0.62}, "work_function_eV": {"clean": 4.84, "with_it": 3.87}, "d_band_centre_of_the_bonded_atoms_when_clean_eV": -0.2, "largest_move_of_a_slab_atom_Å": 0.26, "wavenumbers_cm-1": "37 52 67 69 72 90 95 112 124 141 170 185 195 202 212 244 252 257 267 273 300 311 338 346 354 358 369 384 476 492 494 510 524 568 756 774 873 877 884 896 897 914 914 977 983 984 999 1006 1132 1149 1184 1184 1191 1204 1292 1310 1327 1335 1353 1360 1388 1394 1400 1404 1419 1423 1429 1432 1439 1444 1449 1453 2709 2735 2800 2849 2872 2927 2950 2954 2956 2965 2969 2998 3000 3002 3005 3007 3012 3015", "poses_and_their_eV_above_it_on_the_structures_mesh": [["Mo to 4 Mo; N to 1 Mo; N to 2 Mo; Cl to 2 Mo", 0.0], ["Mo to 4 Mo; N to 2 Mo; N to 3 Mo; Cl to 2 Mo", 0.08]], "structure_Å": "Mo1 0.00 0.00 1.97; C2 1.37 -1.69 4.68; H3 0.37 -2.14 4.60; H4 1.88 -2.17 5.53; H5 1.27 -0.62 4.90; C6 2.16 -1.90 3.38; C7 2.25 -3.40 3.08; H8 2.96 -3.58 2.24; H9 2.67 -3.97 3.93; H10 1.26 -3.82 2.84; C11 3.57 -1.31 3.54; H12 4.11 -1.80 4.36; H13 3.53 -0.23 3.72; H14 4.16 -1.48 2.61; N15 1.50 -1.19 2.28; C16 -4.03 0.93 3.03; H17 -4.57 0.88 3.99; H18 -4.80 0.66 2.25; H19 -3.68 1.95 2.86; C20 -2.87 -0.08 3.00; C21 -1.93 0.26 4.16; H22 -1.05 -0.42 4.18; H23 -1.58 1.31 4.11; H24 -2.43 0.12 5.13; C25 -3.40 -1.50 3.18; H26 -4.14 -1.77 2.39; H27 -2.58 -2.24 3.13; H28 -3.92 -1.60 4.14; N29 -2.09 0.04 1.72; Cl30 0.14 2.60 2.27; Mo(s) -1.23 -1.23 0.07; Mo(s) -2.17 1.37 0.09; Mo(s) 1.56 -1.18 0.26; Mo(s) 0.71 1.45 0.00; Mo(s) -0.35 3.96 0.06"}, "doubts": ["Some of these results are doubtful; see the notes after them."], "notes_on_the_results": {"doubts": ["In DFT 2 of its 4 starts didn't stay whole, and the lowest of those became Mo((CH3)3CN)2* + Cl*, so this minimum may be a high and short-lived one, whose energy is no guide to how strongly the face binds it."]}, "run_times": ["a search for a fragment's poses with the learned potential PET-MAD (130 atoms): 1,431 s on 16 vCPUs (AMD EPYC).", "relaxations with a learned potential, and not DFT (130 atoms): 41 s on one shared H100.", "rev-vdW-DF2 relaxation of a slab, 5 runs (100 to 130 atoms): 112 to 1,377 s each on 16 vCPUs (AMD EPYC).", "rev-vdW-DF2 single point on a slab, with a search for lower electronic states, 4 runs (100 to 130 atoms): 64 to 983 s each on 16 vCPUs (AMD EPYC).", "r²SCAN+rVV10 single point on a slab, with a search for lower electronic states, 2 runs (100 to 130 atoms): 253 to 455 s each on 16 vCPUs (AMD EPYC).", "optB88-vdW single point on a slab, with a search for lower electronic states, 2 runs (100 to 130 atoms): 78 to 181 s each on 16 vCPUs (AMD EPYC).", "RPBE single point on a slab, with a search for lower electronic states, 2 runs (100 to 130 atoms): 63 to 171 s each on 16 vCPUs (AMD EPYC).", "rev-vdW-DF2 force constants of an adsorbate by finite differences in the DFT code, 5 runs (130 atoms): 1,774 to 2,561 s each on 16 vCPUs (AMD EPYC)."]}